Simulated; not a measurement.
{"formula": "MoAl3", "space_group": "C2/m", "property": "Bader charges", "method": {"name": "r²SCAN, with Bader's analysis of the density", "program": "our DFT code", "known_error": "In our tests on over 100 crystals, our DFT code's and VASP's mean charges of an element differed by 0.01 e in the median, and by about 0.3 e at most, in perchlorates, where our DFT code's match a calculation with all the electrons."}, "notes": ["Sites are numbered by element in the order of the structure's list, and are given only where an element's atoms differ by 0.05 e or more.", "A Bader charge is not an oxidation state: in a salt it's usually smaller, and in an alloy it also counts how the atoms share the space.", "Our own script averages the atoms' charges, and gives any maximum of the density on a bond between two like atoms of a non-metal or metalloid to those atoms.", "Electrons between the atoms, as in an electride, count as an atom's unless the density has a maximum there.", "The remaining notes are on the crystal's structure and ground state.", "A measured crystal that otherwise matches it is reported with a distortion to a lower symmetry, which the calculated one lacks."], "caution": "The crystal's structure or ground state is in some doubt; see the notes after the results.", "values": {"mean_charges_e": {"Mo": -2.48, "Al": 0.83}, "charges_of_unlike_sites_e": {"Mo1": -2.32, "Mo2": -2.65, "Al1": 0.72, "Al2": 0.86, "Al3": 0.85, "Al4": 1.16, "Al5": 0.56, "Al6": 0.82}, "mean_basin_volumes_Å3": {"Mo": 27.1, "Al": 10.9}}, "structure": {"cell": {"a": 16.374, "b": 3.585, "c": 8.345, "beta": 102.07}, "sites": [["Mo", "4i", 0.0734, 0, 0.1788], ["Mo", "4i", 0.3048, 0, 0.272], ["Al", "4i", 0.0655, 0, 0.6776], ["Al", "4i", 0.1875, 0, 0.9698], ["Al", "4i", 0.1889, 0, 0.4799], ["Al", "4i", 0.3124, 0, 0.7795], ["Al", "4i", 0.4343, 0, 0.5798], ["Al", "4i", 0.4401, 0, 0.0842]], "relaxed_in": "r²SCAN", "starting_structure": "a measured one from the Crystallography Open Database"}, "ground_state": {"method": "r²SCAN", "program": "our DFT code", "energy_above_hull_meV_per_atom": 0, "magnetic_order": "none"}, "notes_on_the_results": {"notes": ["The remaining notes are on the crystal's structure and ground state.", "The crystal's relaxation began in space group Cm with 16 atoms in the primitive cell, and ended within 0.03 Å of the higher symmetry of space group C2/m.", "An estimate puts this formula's other structure higher. It rests on a stored DFT result in VASP's r²SCAN, shifted by a fit to the scale of our DFT code's r²SCAN. Only the shift depends on a structure that a learned potential relaxed.", "The ground state's bands, in r²SCAN, touch or overlap only slightly, and that functional can close a real gap."]}, "run_times": {"this_property": ["Our DFT code, r²SCAN single point with Bader charges (16 atoms, 450 k-points): 23 s on 16 vCPUs (AMD EPYC)."]}}